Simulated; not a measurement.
{"formula": "La5Cu2Ga3Al15", "space_group": "I4mm", "property": "optical response and colour of a metal", "method": {"name": "r²SCAN", "program": "dft", "known_error": "In our tests on 21 metals, its reflectance near 633 nm missed the measured one by 4 percentage points in the median, but by 19 to 28 in copper, TiN and AuAl₂, and in an earlier test by 38 in VN."}, "notes": ["The spectrum is that of independent particles, without local fields or spin–orbit coupling. The free electrons' damping isn't calculated, but taken as 0.1 eV. The transitions between bands are smeared by 0.1 eV, and their lifetimes, which would smooth peaks and dips, are left out.", "A reflectance is a flat surface's at normal incidence, and the colour is that of its mirror reflection in daylight. They and ε are means over polarisations. The film is free-standing and has that mean ε, and the sunlight is AM1.5G. The sphere is far smaller than the wavelength, and a value for a range is a mean over photon energy. The dip is the lowest clear local minimum from 390 to 750 nm, and its place is only rough.", "r²SCAN misplaces the f levels of La, so the transitions from or to them are unreliable.", "The lowest plasmon is taken as the first energy at which ε₁ rises through zero with an ε₂ under 2, or under 5 if that zero is sharp. The strongest peak of energy loss can lie far higher. Over 8 eV ε₁ often grazes zero, so the plasmon can be many eV wide, and another zero could have counted. Its energy hasn't been tested against measurement."], "values": {"unscreened_plasma_energy_of_free_electrons_eV": 2.53, "least_unscreened_plasma_energy_over_polarisations_eV": 2.26, "polarisation_of_plasmon_and_onset": "across c", "lowest_plasmon_eV": 13.63, "interband_onset_eV": null, "reflectance_percent": {"450 nm": 57, "550 nm": 58, "633 nm": 62, "650 nm": 62}, "permittivity_at_633_nm": {"ε1": -5.7, "ε2": 26}, "dip_in_reflectance": {"wavelength_nm": 520, "reflectance_percent": 57}, "interband_ε2": {"0.5 eV": 106, "0.75 eV": 63, "1 eV": 47, "1.25 eV": 36, "1.5 eV": 31, "2 eV": 25, "3 eV": 20, "5 eV": 7.9}, "plasmonic_quality_−ε1/ε2_at_633_nm": 0.22, "colour_CIELAB": {"L*": 81, "a*": 3, "b*": 1, "C*": 3}, "sunlight_absorbed_by_an_opaque_piece_percent": 37, "daylight_through_a_10_nm_film_percent": 19, "width_of_hyperbolic_range_eV": 0.0, "absorption_of_a_small_sphere_in_water_um2_per_um3": {"400 to 700 nm": 12, "700 to 1350 nm": 4.2}, "mean_interband_ε2_from_800_to_2500_nm": 51}, "structure": {"cell": {"a": 4.294, "c": 54.851}, "sites": [["La", "2a", 0, 0, 0], ["La", "2a", 0, 0, 0.196], ["La", "2a", 0, 0, 0.3972], ["La", "2a", 0, 0, 0.5995], ["La", "2a", 0, 0, 0.7951], ["Cu", "2a", 0, 0, 0.0736], ["Cu", "2a", 0, 0, 0.6711], ["Ga", "2a", 0, 0, 0.2724], ["Ga", "2a", 0, 0, 0.4763], ["Ga", "2a", 0, 0, 0.8744], ["Al", "2a", 0, 0, 0.1179], ["Al", "2a", 0, 0, 0.3187], ["Al", "2a", 0, 0, 0.522], ["Al", "2a", 0, 0, 0.7154], ["Al", "2a", 0, 0, 0.9208], ["Al", "4b", 0, 0.5, 0.0509], ["Al", "4b", 0, 0.5, 0.1482], ["Al", "4b", 0, 0.5, 0.2448], ["Al", "4b", 0, 0.5, 0.3467], ["Al", "4b", 0, 0.5, 0.4489]], "relaxed_in": "r²SCAN", "starting_structure": "a guess, made by putting other elements into another crystal's structure, and relaxing or resizing it with learned potentials"}, "ground_state": {"method": "r²SCAN", "program": "dft", "energy_above_hull_meV_per_atom": 7, "magnetic_order": "none"}, "notes_on_the_results": {"notes": ["The free electrons' plasma energy is 2.53 eV (2.7 across c and 2.3 along c). The plasmon is given for light polarised across c, where the crystal conducts best. With the transitions between bands, the lowest plasmon lies at 13.63 eV, where that polarisation's ε₁ rises through zero and ε₂, with the free electrons' part, is 0.21.", "For light polarised across c, the ε₂ of the transitions between bands is already over 1 at 0.3 eV, the lowest energy that is looked at, so no onset is given. A clear window, in which it stays under 1 just above the plasmon, is looked for only where the plasmon lies under 5 eV.", "At 633 nm, depending on the polarisation, it reflects 63% across c and 60% along c, a contrast of 3 points.", "The absorption of a small sphere of it in water has no strong, clear peak between 0.5 and 5 eV, but rises to 64 μm² per μm³ by 5 eV. The sphere's plasmon needs ε₁ near −3.5 and a small ε₂."]}, "run_times": {"this_property": ["r²SCAN single point with independent-particle optics (25 atoms, 121 k-points, 294 bands, k·p interpolation between the k-points): 1.7 min on 16 vCPUs (AMD EPYC)."]}}